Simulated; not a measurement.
{"formula": "Ba2RuRhSi2", "space_group": "P-4m2", "property": "Bader charges", "method": {"name": "r²SCAN+rVV10, with Bader's analysis of the density", "program": "our DFT code", "known_error": "In our tests on over 100 crystals, our DFT code's and VASP's mean charges of an element differed by 0.01 e in the median, and by about 0.3 e at most, in perchlorates, where our DFT code's match a calculation with all the electrons."}, "notes": ["A Bader charge is not an oxidation state: in a salt it's usually smaller, and in an alloy it also counts how the atoms share the space.", "Our own script averages the atoms' charges, and gives any maximum of the density on a bond between two like atoms of a non-metal or metalloid to those atoms.", "Electrons between the atoms, as in an electride, count as an atom's unless the density has a maximum there.", "The remaining notes are on the crystal's structure and ground state.", "r²SCAN+rVV10 can give a metal moments that are too large, or that the real one lacks, and can choose the wrong order."], "structure": {"cell": {"a": 4.195, "c": 9.493}, "sites": [["Ba", "2g", 0, 0.5, 0.2907], ["Ru", "1a", 0, 0, 0], ["Rh", "1b", 0.5, 0.5, 0], ["Si", "2g", 0, 0.5, 0.8842]], "relaxed_in": "r²SCAN+rVV10", "starting_structure": "a calculated one from the Open Quantum Materials Database"}, "values": {"mean_charges_e": {"Ba": 1.02, "Ru": -0.99, "Rh": -1.07, "Si": 0.01}, "mean_basin_volumes_Å3": {"Ba": 38.7, "Ru": 20.4, "Rh": 20.2, "Si": 24.5}}, "ground_state": {"method": "r²SCAN+rVV10", "program": "our DFT code", "energy_above_hull_meV_per_atom": 0, "magnetic_order": "ferromagnetic", "kind_of_order_is_decided_in_this_method": false}, "run_times": {"this_property": ["Our DFT code, r²SCAN+rVV10 single point with Bader charges (6 atoms, 576 k-points, spin-polarised): 99 s on 4 vCPUs (AMD EPYC)."]}}